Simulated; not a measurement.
{"formula": "Bi3TaO7", "space_group": "P-1", "property": "point defect", "of": {"defect": "W on Ta's site", "site": ["Ta", "1b", 0, 0, 0.5]}, "method": {"name": "DD-RSH-CAM supercell at one k-point, with the atoms held where r²SCAN left them after a search in PBEsol, and corrected for its size", "program": "VASP 6.6.1, with our DFT code for the band gap and the permittivities, and pydefect 0.10.1 for the correction", "known_error": "Seventeen donors' levels were 0.19 eV from measured ones on average, but the six deeper than 0.1 eV were 0.4 off and the worst 1.7."}, "notes": ["Charges from +1 to −1 were calculated, in a supercell of 66 atoms whose images lie 10.0 Å apart. There, at one mean-value k-point, away from Γ, VASP relaxed twelve defect structures with PBEsol, and then, with r²SCAN, the best at each charge that the defect held. A relaxation stops, often at its first step in the second functional, once it is predicted to gain under 4 meV more in the first or 8 meV in the second, and that gain is counted. One that runs out of steps may have up to 50 meV left. The size correction (after Kumagai and Oba) uses a static permittivity of 40 to 120 by axis. Of two sites it is on the one that is lowest at a charge of +1, by 0.10 eV in PBEsol. Its other charges were started only there, and on another site its levels may differ.", "Where W has a partly filled d or f shell, its levels are less sure, since its structures and spins come from semilocal functionals, and a hybrid too can misplace such a shell.", "Only the nearest neighbours are listed, so longer bonds may be left out.", "The remaining notes are on the crystal's structure and ground state.", "With spin–orbit coupling a gap in r²SCAN is usually too narrow, so it needn't be nearer the real one than the gap without."], "caution": "Some of these results are doubtful; see the notes after them.", "structure": {"cell": {"a": 6.668, "b": 6.979, "c": 7.626, "alpha": 73.2, "beta": 88.99, "gamma": 75.71}, "sites": [["Bi", "2i", 0.2596, 0.4903, 0.3798], ["Bi", "2i", 0.267, 0.5361, 0.8718], ["Bi", "2i", 0.4866, 0.0135, 0.7562], ["Ta", "1a", 0, 0, 0], ["Ta", "1b", 0, 0, 0.5], ["O", "2i", 0.0894, 0.9333, 0.7672], ["O", "2i", 0.1055, 0.6987, 0.1249], ["O", "2i", 0.1008, 0.6979, 0.5294], ["O", "2i", 0.2748, 0.0418, 0.4347], ["O", "2i", 0.2743, 0.0522, 0.0319], ["O", "2i", 0.4734, 0.3346, 0.1298], ["O", "2i", 0.4743, 0.3807, 0.689]], "relaxed_in": "r²SCAN", "starting_structure": "a guess, made by putting other elements into another crystal's structure, and relaxing or resizing it with learned potentials"}, "values": {"host_band_gap_eV": 4.31, "stable_charges": null, "transition_levels": [{"charges": "+1/0", "above_valence_band_eV": 2.84, "below_conduction_band_eV": 1.46}, {"charges": "0/-1", "above_valence_band_eV": null, "below_conduction_band_eV": null}]}, "ground_state": {"method": "r²SCAN", "program": "our DFT code", "energy_above_hull_meV_per_atom": 0, "magnetic_order": "none"}, "notes_on_the_results": {"notes": ["VASP then ran DD-RSH-CAM on three of the defect's structures and on the perfect cell, with the atoms held. Those are the states that were stable in r²SCAN or might become so, with any other spin that lay lowest in PBEsol but that neither of the two could hold, and the hybrid hasn't tested any other charge. The valence-band top is the perfect cell's highest level, moved by r²SCAN's step from its k-point to the true top, and the gap of 4.3 eV is DD-RSH-CAM's by our DFT code. These values leave out spin–orbit coupling, which narrows the ground state's gap by 0.37 eV. DD-RSH-CAM's share of exact exchange falls from 100% at short range to 17% at long range, which is the inverse of the crystal's electronic permittivity, and is half way between at 0.4 Å. Where a band edge is made of d levels whose shell isn't full, DD-RSH-CAM's gap can be far too wide: by 1 to 3 eV in the monoxides from MnO to NiO (Liu et al., 2020, J. Phys.: Condens. Matter 32, 015502). In our tests it is 0.7 eV too wide in TiO₂, whose shell is empty, and in LiCoO₂, whose cobalt has no moment, it is 6.5 eV where HSE06 gives 4.2.", "The study in r²SCAN has these doubts. At a charge of −1, but for the move of the conduction-band bottom to HSE06's, electrons are bound hardly more deeply than in the perfect crystal, if at all, and may lie on the host. So that charge isn't counted. Whether a charge more negative than 0 is stable isn't known, since that turns on an energy that this method can't give. The hybrid ran only on its structures, so a level beside a charge of −1 isn't settled here either.", "As the Fermi level rises through the gap, the defect's charge seems to go from +1 to 0, then −1. (+1/0) lies 2.84 eV above the valence-band top and 1.46 eV below the conduction-band bottom. (0/−1) isn't settled, and came out 4.15 eV above the valence-band top and 0.15 eV below the conduction-band bottom.", "Counting from the valence-band top, the study from r²SCAN's energies, in HSE06's gap of 3.7 eV, has (+1/0) at 2.76 eV; (0/−1) at 3.53 eV. That puts (+1/0) 0.97 eV and (0/−1) 0.19 eV below HSE06's conduction-band bottom. Not all of that study's levels are settled.", "At a charge of +1, it has 6 O at 1.89 to 1.97 Å, where Ta had 6 O at 1.96 to 2.02 Å. At a charge of 0, with one unpaired electron and 80% of the atoms' spin on one W, it has 6 O at 1.90 to 2.01 Å, where Ta had 6 O at 1.96 to 2.02 Å. At a charge of −1, it has 6 O at 1.90 to 2.02 Å, where Ta had 6 O at 1.96 to 2.02 Å.", "At a charge of −1, DD-RSH-CAM leaves a force of 0.9 eV/Å, net of any in the perfect cell, on an atom, so that state might gain up to some tenths of an eV by relaxing.", "The remaining notes are on the crystal's structure and ground state.", "Learned potentials relaxed some other structures of this formula and put them higher, and DFT didn't calculate them, so one may still be lower.", "Without spin–orbit coupling, a wide gap in r²SCAN of an oxide of Bi is typically within about 10% of the measured edge of absorption."]}, "run_times": {"this_property": ["Our DFT code, r²SCAN DFPT permittivity and Born charges with their ground state (22 atoms, 36 k-points, further k-points of its own for the field's response): 31 s on 16 vCPUs (AMD EPYC).", "Our DFT code, RPA@r²SCAN dielectric matrix at one q-point with its ground state (22 atoms, 2 k-points, 1,371 empty bands, 150 eV screening cutoff): 55 s on 16 vCPUs (Intel Xeon).", "Our DFT code, DD-RSH-CAM single point (22 atoms, 18 k-points): 52 s on 16 vCPUs (AMD EPYC).", "Our DFT code, DD-RSH-CAM's screened stand-in single point with band energies (22 atoms, 18 k-points, bands at 5 k-points): 3.6 min on 16 vCPUs (Intel Xeon).", "Our DFT code, r²SCAN single point (22 atoms, 36 k-points): 19 s on 4 vCPUs (AMD EPYC).", "Our DFT code, HSE06 single point with band energies (22 atoms, 18 k-points, bands at 5 k-points): 1.8 min on 16 vCPUs (AMD EPYC).", "Our DFT code, r²SCAN single point with band energies (22 atoms, 75 k-points, bands at 4 k-points): 15 s on 16 vCPUs (Intel Xeon).", "Our DFT code, r²SCAN DFPT Γ-point phonons, permittivity and Born charges with their ground state (22 atoms, 36 k-points, further k-points of its own for the field's response): 92 s on 16 vCPUs (AMD EPYC).", "Our DFT code, r²SCAN DFPT Γ-point phonons with their ground state (22 atoms, 120 k-points): 3.4 min on 16 vCPUs (AMD EPYC).", "pydefect, finite-size charge corrections, 13 runs: 2 to 3 s each on 4 vCPUs (Intel Xeon), summing to 32 s.", "Its runs, timed or not, include those on the perfect crystal, and the semilocal search for the defect's structures."]}}